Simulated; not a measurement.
{"formula": "Ni2PdPt3", "space_group": "P4/mmm", "property": "plasma frequency and Fermi velocity", "method": {"name": "r²SCAN", "program": "The DFT code and BoltzTraP2 26.3.1", "known_error": "In our tests on 28 metals, its plasma frequencies missed the measured ones by 13% in the median and were mostly too high, most of all in the magnets Fe and FeSn, at 1.7 and 2.6 times the measured."}, "notes": ["BoltzTraP2 interpolated the bands from 588 irreducible k-points. The sums over the Fermi surface are at 300 K, without spin–orbit coupling. The plasma frequency is Drude's, unscreened. All electrons are taken to have one mean free path λ, which isn't calculated. Correlations that make electrons heavier are left out.", "These are the figures of the magnetic order that is given, and can change much with that order.", "The remaining notes are on the crystal's structure and ground state.", "r²SCAN can give a metal moments that are too large, or that the real one lacks, and can choose the wrong order."], "structure": {"cell": {"a": 2.734, "c": 11.075}, "sites": [["Ni", "2g", 0, 0, 0.3395], ["Pd", "1a", 0, 0, 0], ["Pt", "1d", 0.5, 0.5, 0.5], ["Pt", "2h", 0.5, 0.5, 0.184]], "relaxed_in": "r²SCAN", "starting_structure": "a calculated one from the Alexandria database"}, "values": {"plasma_frequency_eV": 6.66, "rms_fermi_velocity_1e5_m_per_s": 5.24, "resistivity_times_mean_free_path_1e-16_ohm_m2": 6.87, "lowest_plasma_frequency_eV": 5.73, "highest_plasma_frequency_eV": 7.08, "resistivity_times_mean_free_path_along_best_axis_1e-16_ohm_m2": 6.08, "resistivity_times_mean_free_path_along_worst_axis_1e-16_ohm_m2": 9.31, "spin_polarisation_of_current_percent": 19}, "ground_state": {"method": "r²SCAN", "program": "dft", "energy_above_hull_meV_per_atom": 4, "magnetic_order": "ferromagnetic"}, "notes_on_the_results": {"notes": ["The plasma frequency is 7.08 eV in the ab plane and 5.73 along c, with a root mean square of 6.66.", "The resistivity times λ is 6.08 × 10⁻¹⁶ Ω m² in the ab plane and 9.31 along c, with a harmonic mean of 6.87.", "The mean plasma frequency is 5.14 eV for the majority spin and 4.23 eV for the minority spin, which add in squares. In these sums the two spins have 0.18 and 0.67 states per eV and atom, with root-mean-square velocities of 8.72 and 3.76 × 10⁵ m/s. With one relaxation time, the current's spin polarisation is 19%, in favour of the majority spin."]}, "run_times": {"this_property": ["r²SCAN single point with band energies, 5 runs (6 atoms, 1,296 k-points, spin-polarised): from 14 s (bands at 98 k-points) to 26 s (bands at 588 k-points) on 16 vCPUs (AMD EPYC), summing to 1.8 min.", "BoltzTraP2, band interpolation and Boltzmann transport, 3 runs (6 atoms): from 25 s (23 bands, 98 irreducible k-points) to 31 s (24 bands, 588 irreducible k-points) on 4 vCPUs (AMD EPYC), summing to 82 s.", "Together these used 34 vCPU-minutes."]}}